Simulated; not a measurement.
{"formula": "MnPd2F8", "space_group": "C2/c", "property": "orbital make-up of the electronic states", "method": {"name": "r²SCAN+U (U = 1.7 eV on Mn), with Löwdin's projections of the states", "program": "our DFT code", "known_error": "In our tests on eleven compounds of Cr to Ni, VASP's U, which acts on other orbitals than our DFT code's, gave the d states 1 to 9 points more of the valence edge, in one made the lowest empty state another band's, and moved the d states' centre up by up to 0.4 eV and the anion's p down by up to 0.6 in the five where those were compared, while another choice of orbitals often changes a share by 10 to 60% of itself."}, "notes": ["Our DFT code projects the states on free atoms' orbitals, made orthogonal by Löwdin's method, and our own script averages over energy, so counts and shares are approximate.", "A shell's centre is the mean energy of the middle 80% of its filled states, over all its element's atoms, and its marks are the means around their 10% and 90% points. Its count includes its share of the bonds, so a formally empty shell has one too.", "What a shell has below the lowest energy that is counted, as in the 2s bands of N, O and F, is left out, so its count can be short.", "Energies are from the valence-band top, and states are counted down to −12 eV. A shell may have gaps between its marks, so its centre is a mean and needn't be a level. Weight in a distant band can pull a mark far out, and the centre too.", "The U lowers the filled states of the shell that it acts on and raises the empty ones, so these figures depend on its size.", "The shares of the highest filled and the lowest empty state are means over any states that are degenerate with them. Those within 0.3 eV can differ, since a flatter band nearby can outweigh that state.", "The rest of the states lies in shells that aren't named, such as most elements' outer s, or in no orbital, as between the atoms. Most metals' empty p shells aren't projected on, so their neighbours' counts and shares take in part of that weight.", "The remaining notes are on the crystal's structure and ground state.", "r²SCAN+U can choose the wrong magnetic order, or give one to a crystal that really has none."], "caution": "The crystal's structure or ground state is in some doubt; see the notes after the results.", "values": {"filled_shells": {"Mn 3d": {"electrons_per_atom": 4.8, "centre_eV": -3.72, "lower_mark_eV": -6.1, "upper_mark_eV": -1.3}, "Pd 4d": {"electrons_per_atom": 8.1, "centre_eV": -2.82, "lower_mark_eV": -6.3, "upper_mark_eV": -0.8}, "F 2p": {"electrons_per_atom": 5.6, "centre_eV": -4.09, "lower_mark_eV": -6.3, "upper_mark_eV": -1.7}}, "shares_within_0.3_eV_of_the_valence_band_top_percent": {"Pd 4d": 64, "F 2p": 26, "Mn 3d": 5, "the rest": 5}, "shares_within_0.3_eV_of_the_conduction_band_bottom_percent": {"Pd 4d": 61, "F 2p": 27, "Mn 3d": 5, "the rest": 7}, "shares_of_the_highest_filled_state_percent": {"Pd 4d": 64, "F 2p": 28, "Mn 3d": 4, "the rest": 5}, "shares_of_the_lowest_empty_state_percent": {"Pd 4d": 50, "F 2p": 28, "Mn 3d": 17, "the rest": 6}}, "structure": {"cell": {"a": 10.392, "b": 8.447, "c": 7.42, "beta": 110.6}, "sites": [["Mn", "4e", 0, 0.1664, 0.25], ["Pd", "8f", 0.134, 0.4924, 0.5857], ["F", "8f", 0.1215, 0.2728, 0.5069], ["F", "8f", 0.1297, 0.0135, 0.2912], ["F", "8f", 0.1377, 0.4158, 0.8404], ["F", "8f", 0.138, 0.2905, 0.1716]], "relaxed_in": "r²SCAN+U (U = 1.7 eV on Mn)", "starting_structure": "a calculated one from the Alexandria database"}, "ground_state": {"method": "r²SCAN+U", "program": "our DFT code", "energy_above_hull_meV_per_atom": 113, "magnetic_order": "antiferromagnetic"}, "notes_on_the_results": {"notes": ["The remaining notes are on the crystal's structure and ground state.", "In its magnetic order, a distortion shifts atoms by up to 0.02 Å, which is averaged out in the structure that is given.", "The electrons with a U may settle in several states, and this is the lowest that a search found in this cell.", "The crystal has moments on Pd, which has no U, and in our tests on such compounds the gap in r²SCAN+U was typically a third of HSE06's."]}, "run_times": {"this_property": ["Our DFT code, r²SCAN+U single point with density of states (44 atoms, 75 k-points, 360-point k-mesh for the density of states, spin-polarised): 9.4 min on 16 vCPUs (AMD EPYC)."]}}